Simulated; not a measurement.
{"formula": "La2Mg2Ag9In", "space_group": "C222", "property": "Bader charges", "method": {"name": "r²SCAN, with Bader's analysis of the density", "program": "our DFT code", "known_error": "In our tests on over 100 crystals, our DFT code's and VASP's mean charges of an element differed by 0.01 e in the median, and by about 0.3 e at most, in perchlorates, where our DFT code's match a calculation with all the electrons."}, "notes": ["Sites are numbered by element in the order of the structure's list, and are given only where an element's atoms differ by 0.05 e or more.", "A Bader charge is not an oxidation state: in a salt it's usually smaller, and in an alloy it also counts how the atoms share the space.", "Our own script averages the atoms' charges, and gives any maximum of the density on a bond between two like atoms of a non-metal or metalloid to those atoms.", "Electrons between the atoms, as in an electride, count as an atom's unless the density has a maximum there."], "values": {"mean_charges_e": {"La": 1.53, "Mg": 1.53, "Ag": -0.66, "In": -0.15}, "charges_of_unlike_sites_e": {"Ag1": -0.43, "Ag2": -0.66, "Ag3": -0.73, "Ag4": -0.69}, "mean_basin_volumes_Å3": {"La": 22.7, "Mg": 6.6, "Ag": 23.1, "In": 23.1}}, "structure": {"cell": {"a": 5.572, "b": 10.185, "c": 10.205}, "sites": [["La", "4k", 0.25, 0.25, 0.7531], ["Mg", "2a", 0, 0, 0], ["Mg", "2c", 0.5, 0, 0.5], ["Ag", "2b", 0, 0.5, 0], ["Ag", "4k", 0.25, 0.25, 0.058], ["Ag", "4k", 0.25, 0.25, 0.4446], ["Ag", "8l", 0.2473, 0.4432, 0.2488], ["In", "2d", 0, 0, 0.5]], "relaxed_in": "r²SCAN", "starting_structure": "a calculated one, made by putting other elements into a structure from the Materials Project or the Crystallography Open Database and relaxing it with the learned potential PET-OMat"}, "ground_state": {"method": "r²SCAN", "program": "our DFT code", "energy_above_hull_meV_per_atom": 5, "magnetic_order": "none"}, "run_times": {"this_property": ["Our DFT code, r²SCAN single point with Bader charges (14 atoms, 320 k-points): 25 s on 16 vCPUs (AMD EPYC)."]}}